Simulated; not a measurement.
{"formula": "CaAl2Si2O8", "space_group": "P-1", "property": "Seebeck coefficient against doping and temperature", "of": {"carriers": "holes"}, "method": {"name": "Boltzmann equation at a constant relaxation time, on HSE06's bands with spin–orbit coupling, as our own script fitted them to its levels and r²SCAN's", "program": "The DFT code and BoltzTraP2 26.3.1", "known_error": "In our only tests with gaps over 1 eV in r²SCAN, on three oxides and TiCoSb, whose gaps reach 2.2 eV, it fell short of all 14 measured coefficients, typically by a third. Our checks add no k-points between the lines that a note describes, so a value can occasionally be off by several times what they show, above all where many bands cross near an edge, as in a supercell."}, "notes": ["Each mass is that of one parabolic band with as many holes and the same conductivity or Seebeck coefficient.", "The values without an axis are for grains of all orientations side by side. In so low a symmetry the axes are the conductivity's principal ones, which are found anew at each doping and temperature.", "While one sign of carrier conducts, the coefficient depends on how the relaxation time changes with energy, and not on its length. The second set of values has scattering in proportion to the density of states, which in doped crystals missed measurements by more, nearly always falling short, and sometimes had the wrong sign.", "Doping only moves the Fermi level in the static crystal's bands, which is crude at 10²¹ per cm³. Phonon drag and polarons are left out, and whether the crystal can be so doped or so heated isn't calculated.", "The remaining notes are on the crystal's structure and ground state.", "The gap in r²SCAN is typically 20 to 30% too narrow, by our tests."], "caution": "Some of these results are doubtful; see the notes after them.", "values": {"net_doping_per_cm3": [1e+18, 1e+19, 1e+20, 1e+21], "seebeck_coefficient_microvolt_per_K": {"300 K": [738, 540, 342, 151], "600 K": [804, 605, 407, 210], "900 K": [833, 635, 437, 238]}, "seebeck_coefficient_with_scattering_by_density_of_states_microvolt_per_K": {"300 K": [714, 515, 317, 128], "600 K": [795, 597, 399, 206], "900 K": [830, 631, 433, 235]}, "seebeck_coefficient_by_axis_microvolt_per_K": {"best conducting": {"300 K": [726, 528, 330, 140], "600 K": [800, 602, 404, 209], "900 K": [831, 633, 434, 236]}, "second": {"300 K": [786, 587, 389, 182], "600 K": [812, 613, 414, 212], "900 K": [838, 639, 441, 241]}, "third": {"300 K": [783, 585, 386, 188], "600 K": [816, 617, 419, 218], "900 K": [842, 643, 445, 245]}}, "conductivity_over_relaxation_time_1e18_per_ohm_m_s": {"300 K": [0.0026, 0.026, 0.26, 2.2], "600 K": [0.0017, 0.017, 0.17, 1.5], "900 K": [0.0013, 0.013, 0.13, 1.2]}, "conductivity_over_relaxation_time_by_axis_1e18_per_ohm_m_s": {"best conducting": {"300 K": [0.0063, 0.063, 0.61, 4.9], "600 K": [0.0038, 0.038, 0.38, 3.4], "900 K": [0.0029, 0.029, 0.29, 2.7]}, "second": {"300 K": [0.00099, 0.0099, 0.099, 1.0], "600 K": [0.00078, 0.0078, 0.078, 0.74], "900 K": [0.00061, 0.0061, 0.061, 0.58]}, "third": {"300 K": [0.00063, 0.0063, 0.063, 0.62], "600 K": [0.0005, 0.005, 0.05, 0.48], "900 K": [0.0004, 0.004, 0.04, 0.38]}}, "fermi_level_below_the_valence_band_top_eV": {"300 K": [-0.18, -0.12, -0.06, 0.01], "600 K": [-0.4, -0.28, -0.16, -0.03], "900 K": [-0.64, -0.46, -0.28, -0.09]}, "conductivity_mass_in_electron_masses": {"300 K": [11, 11, 11, 13], "600 K": [17, 17, 17, 18], "900 K": [22, 22, 22, 23]}, "seebeck_mass_in_electron_masses": {"300 K": [6.7, 6.7, 6.6, 6.1], "600 K": [5.5, 5.5, 5.5, 5.2], "900 K": [4.6, 4.6, 4.6, 4.4]}, "highest_power_factor_over_relaxation_time_1e10_W_per_m_K2_s": {"300 K": 5.2, "600 K": 6.8, "900 K": 6.9}, "doping_at_that_power_factor_per_cm3": {"300 K": 7e+20, "600 K": 1e+21, "900 K": 1e+21}, "seebeck_coefficient_at_that_power_factor_microvolt_per_K": {"300 K": 184, "600 K": 210, "900 K": 238}, "gap_of_these_bands_eV": 6.72}, "structure": {"cell": {"a": 8.149, "b": 8.765, "c": 9.474, "alpha": 89.68, "beta": 82.3, "gamma": 84.89}, "sites": [["Ca", "2i", 0.1892, 0.0816, 0.0767], ["Ca", "2i", 0.2677, 0.4224, 0.5], ["Al", "2i", 0.0238, 0.7778, 0.555], ["Al", "2i", 0.1114, 0.7278, 0.0475], ["Al", "2i", 0.3802, 0.4324, 0.8101], ["Al", "2i", 0.4997, 0.0598, 0.3112], ["Si", "2i", 0.0016, 0.4458, 0.2061], ["Si", "2i", 0.1064, 0.07, 0.706], ["Si", "2i", 0.4044, 0.7607, 0.4459], ["Si", "2i", 0.4762, 0.7462, 0.9544], ["O", "2i", 0.0066, 0.0651, 0.331], ["O", "2i", 0.0088, 0.7002, 0.8982], ["O", "2i", 0.026, 0.12, 0.8703], ["O", "2i", 0.0664, 0.3778, 0.3531], ["O", "2i", 0.089, 0.2071, 0.5901], ["O", "2i", 0.1337, 0.5592, 0.1377], ["O", "2i", 0.1828, 0.4658, 0.7539], ["O", "2i", 0.2282, 0.6983, 0.5108], ["O", "2i", 0.2924, 0.8255, 0.0217], ["O", "2i", 0.295, 0.0102, 0.7122], ["O", "2i", 0.3725, 0.9148, 0.3596], ["O", "2i", 0.3955, 0.2802, 0.9289], ["O", "2i", 0.4329, 0.1314, 0.1536], ["O", "2i", 0.4455, 0.5958, 0.8723], ["O", "2i", 0.4748, 0.2154, 0.4325], ["O", "2i", 0.4974, 0.3887, 0.6414]], "relaxed_in": "r²SCAN", "starting_structure": "a calculated one from the Materials Project"}, "ground_state": {"method": "r²SCAN", "program": "dft", "energy_above_hull_meV_per_atom": 4, "magnetic_order": "none"}, "notes_on_the_results": {"notes": ["The holes are so heavy that they may hop rather than move in bands, which the calculation assumes.", "The bands are r²SCAN's, corrected by a fit to HSE06's own levels at 36 k-points. Near the edges the fit misses a point that is left out of it by about 1 meV, on average.", "The bands have a gap of 6.72 eV, against a gap of 5.61 eV in r²SCAN with spin–orbit coupling.", "Within 0.3 eV of their top, the valence bands have maxima at Γ (one valley), at the zone-boundary point k = (0, 0.5, −0.5) (one valley, 0.04 eV lower), at a point near k = (0.02, −0.27, 0.27) (2 valleys, 0.07 eV lower), at Γ (one valley, 0.18 eV lower) and further off at other points. Here k is in the reciprocal axes of the conventional cell. Valleys with a barrier of under 15 meV between them count as one. Where two bands cross, the interpolation can make the crossing look like a valley.", "The sums count the calculated bands' states within 1.2 eV of the band edges, with BoltzTraP2's limit on the Fermi function's argument (fd._FD_XMAX) set to 60. For the second set, our script finds the mean squared velocity at each energy in bins of 0.005 meV, on up to eight randomly shifted k-meshes.", "BoltzTraP2 interpolated the bands from 866 k-points that symmetry leaves distinct, and misses further points near the edges by about 1 meV. The crystal's lattice planes lie up to 9.4 Å apart, so each k-point near a band edge was put on a line of 16 across the zone, at right angles to those planes. As a check, the sums were repeated with lines of half as many, and with a Fourier series that is smoother from one line to the next, each time with other random shifts. That changes the given tables of Seebeck coefficients and conductivities by 3% or less, with a coefficient's size taken as at least 86 μV/K and at most 500.", "The highest power factor is sought among the dopings of 10¹⁷ to 10²¹ per cm³ that give the coefficient the carriers' own sign, and leave the Fermi level within 0.5 eV of the gap. At 600 and 900 K it is still rising at one of those limits."]}, "run_times": {"this_property": ["r²SCAN+SOC single point with band energies, 5 runs (52 atoms, 16 k-points): from 44 s (bands at 6 k-points) to 2.1 min (bands at 53 k-points) on 16 vCPUs (AMD EPYC), summing to 7.7 min.", "Gaussian-process model of a hybrid's correction to the bands, 3 runs: 2 s each on 4 vCPUs (Intel Xeon), summing to 6 s.", "HSE06+SOC single point with band energies, 5 runs (52 atoms, 8 k-points, bands at 6 k-points, light settings): 2.2 to 3.6 min each on 32 vCPUs (AMD EPYC), summing to 15 min.", "r²SCAN+SOC single point with band energies, 13 runs (52 atoms, 16 k-points): from 2.0 min (bands at 55 k-points) to 7.9 min (bands at 56 k-points) on 16 vCPUs (Intel Xeon), summing to 69 min.", "BoltzTraP2, band interpolation and Boltzmann transport, 3 runs (52 atoms, 27 bands): from 20 s (434 irreducible k-points) to 27 s (866 irreducible k-points) on 4 vCPUs (AMD EPYC), summing to 69 s.", "BoltzTraP2, band interpolation and search for valleys (52 atoms, 27 bands, 150 irreducible k-points): 3 s on 4 vCPUs (AMD EPYC).", "Together these used 29 vCPU-hours."]}}